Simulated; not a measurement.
{"formula": "Sb2Se3", "space_group": "Pnma", "property": "relaxed structure and formation energy", "method": {"name": "r²SCAN+rVV10", "program": "dft", "known_error": "On crystals of molecules or chains in our tests, it missed measured formation enthalpies by 0.07 eV per atom and volumes by 3% on average. Its competing phases and elements may have used any of our builds. Put on one zero, their energies agreed within 0.13 meV per atom in nine of ten, but about one magnetic run in fifty ended in another state."}, "notes": ["The values with spin–orbit coupling rest on a further run, with no atom moved. All the others leave it out.", "The hull is built from a list of measured and predicted phases of these elements, in the same method. Most of those were relaxed by a learned potential and then loosely by DFT, which in a few left the potential's cell as it was.", "A label such as Sb1 counts that element's sites, in the structure's order.", "A crystal with this formula and space group has been made, but this one began from another, predicted structure, and needn't have the same arrangement of atoms.", "The formation energy is relative to rhombohedral Sb and trigonal Se."], "caution": "Some of these results are doubtful; see the notes after them.", "values": {"formation_energy_eV_per_atom": -0.221, "energy_above_hull_meV_per_atom": 68, "cohesive_energy_eV_per_atom": 2.96, "band_gap_eV": 0.5, "gap_is_direct": false, "least_direct_gap_eV": 0.52, "density_g_per_cm3": 5.35, "volume_Å3_per_atom": 29.82, "magnetic_order": "none", "formation_energy_with_spin_orbit_eV_per_atom": -0.215, "band_gap_with_spin_orbit_eV": 0.43, "least_direct_gap_with_spin_orbit_eV": 0.45, "dimensions_of_bonding": 1, "is_polar": false, "nearest_neighbours_Å": {"Sb–Se": 2.59}, "neighbours": {"Sb1": "5 Se (1 at 2.59, 2 at 2.65 and 2 at 3.47 Å) [SbSe₃ trigonal pyramid; 1 more Se at 3.61 Å]", "Sb2": "5 Se (1 at 2.60, 2 at 2.65 and 2 at 3.44 Å) [SbSe₃ trigonal pyramid; 1 more Se at 3.94 Å]", "Se1": "4 Sb (2 at 2.65 and 2 at 3.47 Å, the nearest two 93° apart)", "Se2": "2 Sb at 2.59 and 2.60 Å (89° apart)", "Se3": "4 Sb (2 at 2.65 and 2 at 3.44 Å, the nearest two 92° apart)"}, "shortest_distances_of_other_pairs_Å": {"Sb–Sb": 3.64}, "lowest_mixture_of_other_formulas": [{"formula": "SbSe2", "space_group": "C2/m", "share_of_atoms": 0.514, "formation_energy_eV_per_atom": -0.242, "structure_is_by_analogy": true}, {"formula": "Sb8Se9", "space_group": "R-3m", "share_of_atoms": 0.486, "formation_energy_eV_per_atom": -0.235, "structure_is_by_analogy": true}], "energy_above_that_mixture_meV_per_atom": 18}, "measured": ["Measured: band gap 1.2 eV (orthorhombic, 0 K, approximate).", "Measured: band gap 1.2 eV (300 K).", "Measured: band gap 1.2 eV (orthorhombic).", "Measured: cohesive energy 2.82 eV per atom (heats of formation).", "Measured: density 5.81 g/cm³ (orthorhombic, 298 K).", "Measured: density 5.8 g/cm³ (orthorhombic).", "Measured: density 5.81 g/cm³ (300 K).", "Measured: formation enthalpy -128 kJ/mol (at 298.15 K, by direct synthesis calorimetry).", "Measured: formation enthalpy -127.6 kJ/mol (orthorhombic, 298 K).", "Measured: smallest direct gap 1.17 eV (orthorhombic, 298 K).", "Measured: volume 26.92 Å³/atom (diffraction).", "Measured: volume 27.09 Å³/atom (diffraction)."], "structure": {"cell": {"a": 12.352, "b": 3.83, "c": 12.606}, "sites": [["Sb", "4c", 0.0253, 0.25, 0.2429], ["Sb", "4c", 0.2585, 0.25, 0.0665], ["Se", "4c", 0.3853, 0.25, 0.5311], ["Se", "4c", 0.2333, 0.25, 0.2709], ["Se", "4c", 0.5165, 0.25, 0.8826]], "relaxed_in": "r²SCAN+rVV10", "before_relaxation": {"source": "a calculated one from the Alexandria database", "space_group": "Pnma", "cell": {"a": 12.362, "b": 3.875, "c": 14.8}, "sites": [["Sb", "4c", 0.1095, 0.25, 0.2476], ["Sb", "4c", 0.3392, 0.25, 0.0989], ["Se", "4c", 0.3069, 0.25, 0.5673], ["Se", "4c", 0.3168, 0.25, 0.2754], ["Se", "4c", 0.4388, 0.25, 0.8678]]}}, "notes_on_the_results": {"notes": ["DFT reaches this structure both by itself and after a learned potential has taken the relaxation's first steps. No distortion of lower symmetry was looked for, except any that an order of spins or orbitals brings, so the crystal may be unstable against one.", "With a gap as narrow as this crystal's, r²SCAN+rVV10 can put the wrong valley lowest, as it does in Ge.", "The crystal's relaxation moved far from the starting structure.", "Through its 5 Se, each Sb shares a face with 1 Sb, edges with 3 Sb, and corners with 4 Sb (Sb–Se–Sb 119 to 133°).", "The strongest bonds, judged by their lengths, form chains, and the shortest contact between those is Sb–Se at 3.44 Å.", "The crystal lies 68 meV per atom above another structure of this formula, a measured one (COD 1537807) in space group Pnma too but with its atoms arranged differently. That structure has a formation energy of −0.289 eV per atom and 27.5 Å³ per atom, and is listed with 20 atoms in its primitive cell. On its own mesh of k-points, that structure's gap is 1.1 eV in r²SCAN+rVV10.", "No moments survive from a start with parallel spins.", "The band gap is indirect, from a point near k = (0.22, 0, 0) to Γ. At their nearest, the two edges' k-points lie 0.11 Å⁻¹ apart. The least direct gap lies at Γ. Here k is in the reciprocal axes of the conventional cell.", "In r²SCAN+rVV10, a gap as narrow as this crystal's is often half the real one, or less."]}, "run_times": {"relaxation_and_ground_state": ["The learned potential PET-MAD, first guess at the structure, which DFT may not use (20 atoms): 17 s on 4 vCPUs (AMD EPYC).", "r²SCAN+rVV10 single point (20 atoms, 20 k-points, spin-polarised): 11 s on 16 vCPUs (AMD EPYC).", "r²SCAN+rVV10 single point, 2 runs (20 atoms): 20 s (24 k-points) and 30 s (12 k-points, spin-polarised) on 4 vCPUs (AMD EPYC).", "r²SCAN+rVV10 relaxation, 5 runs (20 atoms): from 11 s (32 k-points, 2 steps) to 31 s (32 k-points, 10 steps) on 16 vCPUs (AMD EPYC), summing to 1.7 min.", "r²SCAN+rVV10 single point with band energies, 3 runs (20 atoms, 40 k-points): from 12 s (bands at 7 k-points) to 95 s (bands at 75 k-points) on 16 vCPUs, summing to 2.0 min.", "r²SCAN+rVV10+SOC single point with band energies (20 atoms, 24 k-points, bands at 13 k-points): 38 s on 16 vCPUs (AMD EPYC).", "Together these used 76 vCPU-minutes."]}}